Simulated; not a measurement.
{"formula": "Na2NbF7", "space_group": "C2/c", "property": "relaxed structure and formation energy", "method": {"name": "r²SCAN", "program": "dft", "known_error": "On oxides and halides in our tests, it missed measured formation enthalpies by 0.07 eV per atom and volumes by 1% on average. Its competing phases and elements may have used any of our builds. Put on one zero, their energies agreed within 0.13 meV per atom in nine of ten, but about one magnetic run in fifty ended in another state."}, "notes": ["A learned potential took the relaxation's first steps, and DFT finished it. No distortion of lower symmetry was looked for, except any that an order of spins or orbitals brings, so the crystal may be unstable against one.", "The hull is built from a list of measured and predicted phases of these elements, in the same method. Most of those were relaxed by a learned potential and then loosely by DFT, which in a few left the potential's cell as it was.", "In our tests the cohesive energies of 22 transition metals missed by 0.4 eV per atom on average, and a compound carries its elements' errors in proportion.", "A label such as F1 counts that element's sites, in the structure's order.", "The formation energy is relative to bcc Na, bcc Nb and F₂ molecules.", "Our list of phases has no other structure of this formula, so none was compared.", "The gap of a halide in r²SCAN is typically 25 to 35% too narrow, by our tests."], "values": {"formation_energy_eV_per_atom": -3.3, "energy_above_hull_meV_per_atom": 4, "cohesive_energy_eV_per_atom": 4.77, "band_gap_eV": 5.45, "gap_is_direct": false, "least_direct_gap_eV": 5.47, "density_g_per_cm3": 3.47, "volume_Å3_per_atom": 13.02, "magnetic_order": "none", "dimensions_of_bonding": 3, "is_polar": false, "nearest_neighbours_Å": {"Nb–F": 1.94, "Na–F": 2.28}, "neighbours": {"Na": "7 F (6 at 2.28 to 2.38 and 1 at 2.83 Å)", "Nb": "7 F (2 at 1.94, 4 at 1.96 and 1 at 2.01 Å)", "F1": "1 Nb at 2.01 Å and 2 Na at 2.28 Å", "F2": "1 Nb at 1.94 Å and 2 Na at 2.33 and 2.83 Å", "F3": "1 Nb at 1.96 Å and 2 Na at 2.33 and 2.38 Å", "F4": "1 Nb at 1.96 Å and 2 Na at 2.30 and 2.37 Å"}, "shortest_distances_of_other_pairs_Å": {"Na–Nb": 3.56, "Na–Na": 3.64}, "lowest_mixture_of_other_formulas": [{"formula": "Na3NbF8", "space_group": "C2/c", "share_of_atoms": 0.6, "formation_energy_eV_per_atom": -3.264, "structure_is_by_analogy": true}, {"formula": "NaNbF6", "space_group": "R-3", "share_of_atoms": 0.4, "formation_energy_eV_per_atom": -3.362, "structure_is_by_analogy": true}], "energy_above_that_mixture_meV_per_atom": 4}, "structure": {"cell": {"a": 12.255, "b": 6.227, "c": 8.457, "beta": 126.19}, "sites": [["Na", "8f", 0.1863, 0.0806, 0.2866], ["Nb", "4e", 0, 0.6207, 0.25], ["F", "4e", 0, 0.9432, 0.25], ["F", "8f", 0.0801, 0.3182, 0.0229], ["F", "8f", 0.1215, 0.3751, 0.3833], ["F", "8f", 0.1633, 0.2974, 0.7721]], "relaxed_in": "r²SCAN", "before_relaxation": {"source": "a calculated one from the Alexandria database", "space_group": "C2/c", "cell": {"a": 12.509, "b": 6.368, "c": 8.745, "beta": 126.11}, "sites": [["Na", "8f", 0.1873, 0.0891, 0.2876], ["Nb", "4e", 0, 0.6321, 0.25], ["F", "4e", 0, 0.9524, 0.25], ["F", "8f", 0.0827, 0.312, 0.0189], ["F", "8f", 0.1225, 0.3871, 0.375], ["F", "8f", 0.1601, 0.2844, 0.7645]]}}, "notes_on_the_results": {"notes": ["Through its 7 F, Na shares edges with 3 Na and 2 Nb, and corners with 1 Na and 3 Nb. Through its 7 F, Nb shares edges with 4 Na, and corners with 6 Na.", "The relaxed crystal is itself among the listed phases, one from Alexandria.", "No moments survive from a start with parallel spins.", "The band gap is indirect, from a point near k = (0, 0.5, 0) to the zone-boundary point k = (0.5, 0.5, −0.5). The least direct gap lies at a point near k = (0, 0.53, 0). Here k is in the reciprocal axes of the conventional cell."]}, "run_times": {"relaxation_and_ground_state": ["The learned potential PET-MAD, first guess at the structure, which DFT may not use (20 atoms): 13 s on 4 vCPUs (Intel Xeon).", "r²SCAN single point (20 atoms, 36 k-points, spin-polarised): 14 s on 4 vCPUs (AMD EPYC).", "r²SCAN single point (20 atoms, 144 k-points): 7 s on 16 vCPUs (AMD EPYC).", "r²SCAN relaxation (20 atoms, 36 k-points, 5 steps): 9 s on 16 vCPUs (AMD EPYC).", "r²SCAN single point with band energies, 2 runs (20 atoms, 36 k-points): 8 s (bands at 36 k-points) and 10 s (bands at 92 k-points) on 16 vCPUs.", "Together these used 11 vCPU-minutes."]}}